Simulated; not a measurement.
{"formula": "Ba6AuN3", "space_group": "P2_1/m", "property": "orbital make-up of the electronic states", "method": {"name": "r²SCAN+rVV10, with Löwdin's projections of the states", "program": "our DFT code", "known_error": "In our tests on 61 crystals, our DFT code and VASP agreed within 0.05 eV on a centre and 1 point on a share nine times in ten, but another choice of orbitals often changes a share by 10 to 60% of itself, and typically moves a centre by 0.1 eV, or by 0.3 for an early metal's d and 0.7 for a metal's p."}, "notes": ["Our DFT code projects the states on free atoms' orbitals, made orthogonal by Löwdin's method, and our own script averages over energy, so counts and shares are approximate.", "A shell's centre is the mean energy of the middle 80% of its filled states, over all its element's atoms, and its marks are the means around their 10% and 90% points. Its count includes its share of the bonds, so a formally empty shell has one too.", "What a shell has below the lowest energy that is counted, as in the 2s bands of N, O and F, is left out, so its count can be short.", "Energies are from the Fermi level, and states are counted down to −12 eV, or −17 for Ba 5p. A shell may have gaps between its marks, so its centre is a mean and needn't be a level. Weight in a distant band can pull a mark far out, and the centre too.", "Densities of states are of both spins, and are converged to about 5%, except beside narrow peaks and in dips. Those at the Fermi level are averaged over about 0.1 eV, so beside a steep edge they take in its tail.", "The rest of the states lies in shells that aren't named, such as most elements' outer s, or in no orbital, as between the atoms. Most metals' empty p shells aren't projected on, so their neighbours' counts and shares take in part of that weight.", "The empty d shell of Ba is projected on for the shares, and not for the counts.", "The d shell of Ba is wide enough to take in part of the neighbours' states, so its weight at the Fermi level can be too high.", "These states are calculated without spin–orbit coupling, which would split Au 5d and Ba 5p."], "caution": "The crystal's structure or ground state is in some doubt; see the notes after the results.", "values": {"filled_shells": {"Ba 5p": {"electrons_per_atom": 5.9, "centre_eV": -13.78, "lower_mark_eV": -14.9, "upper_mark_eV": -12.6}, "Au 5d": {"electrons_per_atom": 9.9, "centre_eV": -4.86, "lower_mark_eV": -5.0, "upper_mark_eV": -4.6}, "N 2p": {"electrons_per_atom": 4.7, "centre_eV": -1.89, "lower_mark_eV": -2.3, "upper_mark_eV": -1.5}}, "states_at_the_fermi_level_per_eV_per_atom": 0.33, "mean_states_per_eV_per_atom_in_ranges_from_the_fermi_level": {"−1.5 to 0 eV": 0.22, "−0.3 to 0 eV": 0.28, "0 to 0.3 eV": 0.51, "0 to 1.5 eV": 0.68}, "shares_at_the_fermi_level_percent": {"Ba 5d": 59, "N 2p": 10, "the rest": 31}, "states_at_the_fermi_level_per_eV_per_atom_of_its_element": {"Ba 5d": 0.32, "Au 5d": 0.013, "N 2p": 0.11}}, "structure": {"cell": {"a": 11.379, "b": 3.948, "c": 14.644, "beta": 107.24}, "sites": [["Ba", "2e", 0.0128, 0.25, 0.2796], ["Ba", "2e", 0.1449, 0.25, 0.5501], ["Ba", "2e", 0.4717, 0.25, 0.2277], ["Ba", "2e", 0.6327, 0.25, 0.0727], ["Ba", "2e", 0.697, 0.25, 0.6168], ["Ba", "2e", 0.8152, 0.25, 0.8875], ["Au", "2e", 0.1172, 0.25, 0.9128], ["N", "2e", 0.2381, 0.25, 0.2518], ["N", "2e", 0.5381, 0.25, 0.8915], ["N", "2e", 0.9183, 0.25, 0.5805]], "relaxed_in": "r²SCAN+rVV10", "starting_structure": "a calculated one from the Alexandria database"}, "ground_state": {"method": "r²SCAN+rVV10", "program": "our DFT code", "energy_above_hull_meV_per_atom": 39, "magnetic_order": "ferromagnetic", "kind_of_order_is_decided_in_this_method": false}, "notes_on_the_results": {"notes": ["Within 1.5 eV of the Fermi level the density of states, per eV and atom and averaged over about 0.1 eV, is highest (0.88) at the lower end of that range. Within 1.5 eV of the Fermi level it is lowest (0.035) at −1.10 eV.", "The remaining notes are on the crystal's structure and ground state.", "The magnetic order is undecided, since no order with opposed spins was tried. DFT often gives a metal weak moments that the real one lacks, so this one's may not be real."]}, "run_times": {"this_property": ["Our DFT code, r²SCAN+rVV10 single point with density of states, 2 runs (20 atoms, 108 k-points, 510-point k-mesh for the density of states, spin-polarised): 3.7 to 5.3 min each on 16 vCPUs.", "Of these, the runs added for the analysis of the shells (methods run: r²SCAN+rVV10) used 85 vCPU-minutes.", "Of these, the runs added for the analysis of the Fermi level (methods run: r²SCAN+rVV10) used 59 vCPU-minutes.", "A calculation may also rest on runs that weren't added for it."]}}